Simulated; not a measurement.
{"formula": "Tl3F4", "space_group": "R-3m", "property": "electric field gradients and quadrupole couplings", "method": {"name": "r²SCAN", "program": "dft", "known_error": "In our tests on 74 crystals, 83 quadrupole couplings of various elements lay typically 10% from the measured ones, and within 25% four times in five, though small ones can be far off."}, "notes": ["The gradients are for atoms at rest. Vzz is the tensor's principal value of largest size. A site's number counts its element's sites in the structure's order.", "Spin–orbit coupling is left out, which can move the gradients at and beside Tl. In our tests it moved some heavy elements' by next to nothing, and Bi's in Bi₂Se₃ by over half.", "We haven't compared a gradient at Tl1, Tl2 and Tl3 with measurement, so the known error doesn't cover it.", "The remaining notes are on the crystal's structure and ground state.", "The gap of a halide in r²SCAN is typically 25 to 35% too narrow, by our tests."], "structure": {"cell": {"a": 7.746, "c": 18.89}, "sites": [["Tl", "3a", 0, 0, 0], ["Tl", "6c", 0, 0, 0.3747], ["Tl", "9d", 0.5, 0, 0.5], ["F", "6c", 0, 0, 0.2487], ["F", "18h", 0.1326, 0.8674, 0.0672]], "relaxed_in": "r²SCAN", "starting_structure": "a calculated one from the Alexandria database"}, "values": {"sites": {"Tl1": {"Vzz_1e21_V_per_m2": -1.18, "asymmetry": 0.0}, "Tl2": {"Vzz_1e21_V_per_m2": -18.6, "asymmetry": 0.0}, "Tl3": {"Vzz_1e21_V_per_m2": 10.7, "asymmetry": 0.18}, "F1": {"Vzz_1e21_V_per_m2": 3.17, "asymmetry": 0.0, "Vzz_axis": "along c (towards a neighbouring Tl)"}, "F2": {"Vzz_1e21_V_per_m2": 8.84, "asymmetry": 0.13, "Vzz_axis": "towards a neighbouring Tl"}}}, "ground_state": {"method": "r²SCAN", "program": "dft", "energy_above_hull_meV_per_atom": 57, "magnetic_order": "none"}, "notes_on_the_results": {"notes": ["By Löwdin's projections, F1's p orbital along the axis of Vzz holds 1.83 electrons, and the two across it 1.90 each on average; F2's p orbital along the axis of Vzz holds 1.78 electrons, and the two across it 1.91 each on average. These counts move charge from anions to cations, so they compare only between sites with like neighbours, and to about 0.03 electron. In our tests an imbalance of under 0.2 electron followed the gradient poorly."]}, "run_times": {"this_property": ["r²SCAN single point with electric field gradients (14 atoms, 5×5×5 k-mesh): 14 s on 4 vCPUs (Intel Xeon).", "r²SCAN single point (14 atoms, 5×5×5 k-mesh): 11 s on 4 vCPUs (Intel Xeon).", "Together these used 1.7 vCPU-minutes."]}}